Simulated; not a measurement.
{"formula": "CaYAgSe3", "space_group": "Cmcm", "property": "relaxed structure and formation energy", "method": {"name": "r²SCAN", "program": "dft", "known_error": "On compounds other than oxides and halides in our tests, it missed measured formation enthalpies by 0.06 eV per atom and volumes by 1.6% on average. Its competing phases and elements may have used any of our builds. Put on one zero, their energies agreed within 0.13 meV per atom in nine of ten, but about one magnetic run in fifty ended in another state."}, "notes": ["A learned potential took the relaxation's first steps, and DFT finished it. No distortion of lower symmetry was looked for, except any that an order of spins or orbitals brings, so the crystal may be unstable against one.", "The hull is built from a list of measured and predicted phases of these elements, in the same method. Most of those were relaxed by a learned potential and then loosely by DFT, which in a few left the potential's cell as it was.", "In our tests the cohesive energies of 22 transition metals missed by 0.4 eV per atom on average, and a compound carries its elements' errors in proportion.", "A label such as Se1 counts that element's sites, in the structure's order.", "Our list of phases has no other structure of this formula, so none was compared.", "r²SCAN puts Cu's and Ag's filled d levels too high, so such a compound's gap is typically 0.6 to 1.1 eV too narrow, and can close."], "values": {"formation_energy_eV_per_atom": -1.67, "energy_above_hull_meV_per_atom": 61, "cohesive_energy_eV_per_atom": 4.45, "band_gap_eV": 1.67, "gap_is_direct": false, "least_direct_gap_eV": 1.9, "density_g_per_cm3": 5.33, "volume_Å3_per_atom": 24.59, "magnetic_order": "none", "dimensions_of_bonding": 3, "is_polar": false, "nearest_neighbours_Å": {"Ag–Se": 2.59, "Y–Se": 2.89, "Ca–Se": 2.97}, "neighbours": {"Ag": "4 Se (2 at 2.59 and 2 at 2.63 Å) and 4 Y at 3.38 Å [AgSe₄ tetrahedron, angles 102 to 113°]", "Ca": "8 Se (2 at 2.97, 4 at 3.14 and 2 at 3.71 Å) and 2 Ag at 3.57 Å", "Y": "6 Se (4 at 2.89 and 2 at 3.01 Å) and 4 Ag at 3.38 Å [YSe₆ octahedron, angles 85 to 95°]", "Se1": "2 Ag at 2.63 Å (102° apart), 2 Ca at 2.97 Å and 2 Y at 3.01 Å", "Se2": "1 Ag at 2.59 Å, 2 Y at 2.89 Å and 3 Ca (2 at 3.14 and 1 at 3.71 Å)"}, "lowest_mixture_of_other_formulas": [{"formula": "YAgSe2", "space_group": "P-42_1m", "share_of_atoms": 0.667, "formation_energy_eV_per_atom": -1.434, "structure_is_by_analogy": true}, {"formula": "CaSe", "space_group": "Fm-3m", "share_of_atoms": 0.333, "formation_energy_eV_per_atom": -2.324, "structure_is_from": "the Materials Project"}], "energy_above_that_mixture_meV_per_atom": 61}, "structure": {"cell": {"a": 4.077, "b": 13.495, "c": 10.726}, "sites": [["Ag", "4c", 0, 0.4777, 0.25], ["Ca", "4c", 0, 0.7607, 0.25], ["Y", "4a", 0, 0, 0], ["Se", "4c", 0, 0.1007, 0.25], ["Se", "8f", 0, 0.3567, 0.0624]], "relaxed_in": "r²SCAN", "before_relaxation": {"source": "a calculated one from the Alexandria database", "space_group": "Cmcm", "cell": {"a": 4.089, "b": 13.549, "c": 10.776}, "sites": [["Ag", "4c", 0, 0.4769, 0.25], ["Ca", "4c", 0, 0.7617, 0.25], ["Y", "4a", 0, 0, 0], ["Se", "4c", 0, 0.1013, 0.25], ["Se", "8f", 0, 0.3558, 0.0614]]}}, "notes_on_the_results": {"notes": ["Through its 4 Se, Ag shares edges with 3 Ca and 4 Y, and corners with 2 Ag (Ag–Se–Ag 102°) and 4 Ca. Through its 8 Se, Ca shares faces with 2 Ca, edges with 3 Ag, 4 Ca and 6 Y, and corners with 4 Ag and 4 Y. Through its 6 Se, Y shares edges with 4 Ag, 6 Ca and 2 Y, and corners with 4 Ca and 2 Y (Y–Se–Y 126°).", "The formation energy is relative to fcc Ag, fcc Ca, hcp Y (ferromagnetic in r²SCAN, unlike the real metal; the moments lower that metal by about 40 meV per Y atom) and trigonal Se.", "No moments survive from a start with parallel spins.", "The band gap is indirect, from Γ to the zone-boundary point k = (0, 1, 0). The least direct gap lies at a point near k = (0, 0.5, 0). Here k is in the reciprocal axes of the conventional cell."]}, "run_times": {"relaxation_and_ground_state": ["The learned potential PET-MAD, first guess at the structure, which DFT may not use (12 atoms): 12 s on 4 vCPUs (AMD EPYC).", "r²SCAN single point, 2 runs (12 atoms): 28 s (48 k-points, spin-polarised) and 30 s (144 k-points) on 4 vCPUs (Intel Xeon).", "r²SCAN relaxation (12 atoms, 48 k-points, 5 steps): 34 s on 4 vCPUs (Intel Xeon).", "r²SCAN single point with band energies, 2 runs (12 atoms, 48 k-points): 12 s (bands at 16 k-points) and 35 s (bands at 52 k-points) on 4 vCPUs (Intel Xeon).", "Together these used 10 vCPU-minutes."]}}